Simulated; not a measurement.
{"formula": "Sr7Mn4O15", "space_group": "P2_1/c", "property": "band gap", "method": {"name": "HSE06, without phonons or spin–orbit coupling", "program": "dft", "known_error": "In our tests on 44 magnetic insulators of 3d metals, HSE06 missed the measured gap, mostly an edge of absorption, by 0.7 eV on average, and was usually too wide."}, "notes": ["Excitations within a partly filled d shell can absorb light far below this gap.", "Coordinates of k are in the reciprocal axes of the conventional cell.", "The remaining notes are on the crystal's structure and ground state.", "r²SCAN+U can choose the wrong magnetic order, or give one to a crystal that really has none."], "structure": {"cell": {"a": 6.821, "b": 9.629, "c": 10.378, "beta": 91.85}, "sites": [["Sr", "2a", 0, 0, 0], ["Sr", "4e", 0.1493, 0.1497, 0.303], ["Sr", "4e", 0.3223, 0.0026, 0.6677], ["Sr", "4e", 0.4982, 0.6859, 0.4655], ["Mn", "4e", 0.0758, 0.666, 0.9259], ["Mn", "4e", 0.2784, 0.6693, 0.7212], ["O", "2c", 0, 0, 0.5], ["O", "4e", 0.007, 0.6008, 0.7537], ["O", "4e", 0.1629, 0.245, 0.5479], ["O", "4e", 0.1784, 0.6754, 0.3377], ["O", "4e", 0.1831, 0.7246, 0.083], ["O", "4e", 0.3372, 0.5818, 0.8842], ["O", "4e", 0.3396, 0.5185, 0.6237], ["O", "4e", 0.476, 0.2473, 0.7879]], "relaxed_in": "r²SCAN+U (U = 1.7 eV on Mn)", "starting_structure": "a calculated one from the Materials Project"}, "values": {"band_gap_eV": 3.85, "gap_type": "indirect, but nearly direct", "valence_top_at": "zone-boundary point k = (0.5, 0, 0)", "conduction_bottom_at": "Γ", "least_direct_gap_eV": 3.86, "least_direct_gap_at": "zone-boundary point k = (0.5, 0, 0)", "sizes_of_the_largest_moments_within_atomic_spheres_μB": {"Mn": 2.52}}, "ground_state": {"method": "r²SCAN+U", "program": "dft", "energy_above_hull_meV_per_atom": 0, "band_gap_eV": 2.7, "magnetic_order": "antiferromagnetic"}, "run_times": {"this_property": ["HSE06 single point with band energies (52 atoms, 12 k-points, bands at 9 k-points, spin-polarised): 5.6 min on 32 vCPUs (AMD EPYC)."]}}